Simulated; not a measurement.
{"formula": "CaPdF4", "space_group": "I4/mcm", "property": "relaxed structure and formation energy", "method": {"name": "r²SCAN", "program": "dft", "known_error": "On oxides and halides in our tests, it missed measured formation enthalpies by 0.07 eV per atom and volumes by 1% on average. Its competing phases and elements may have used one too. Put on one zero, their energies agreed within 0.13 meV per atom in nine of ten, but about one magnetic run in fifty ended in another state."}, "notes": ["A learned potential took the relaxation's first steps, and DFT finished it. No distortion of lower symmetry was looked for, except any that an order of spins or orbitals brings, so the crystal may be unstable against one.", "The hull is built from a list of measured and predicted phases of these elements, in the same method. Most of those were relaxed by a learned potential and then loosely by DFT, which in a few left the potential's cell as it was.", "In our tests the cohesive energies of 22 transition metals missed by 0.4 eV per atom on average, and a compound carries its elements' errors in proportion.", "The formation energy is relative to fcc Ca, fcc Pd (ferromagnetic in r²SCAN, unlike the real metal; the moments lower that metal by about 10 meV per Pd atom) and F₂ molecules.", "In our tests on compounds of Rh, Ir, Pd, Pt or Au with oxygen or a halogen, the gap in r²SCAN was typically 30 to 50% narrower than HSE06's, which may itself be too wide."], "caution": "Some of these results are doubtful; see the notes after them.", "structure": {"cell": {"a": 5.529, "c": 10.53}, "sites": [["Ca", "4a", 0, 0, 0.25], ["Pd", "4d", 0, 0.5, 0], ["F", "16l", 0.1766, 0.6766, 0.136]], "relaxed_in": "r²SCAN", "before_relaxation": {"source": "a calculated one from the Materials Project", "space_group": "I4/mcm", "cell": {"a": 5.544, "c": 10.51}, "sites": [["Ca", "4a", 0, 0, 0.25], ["Pd", "4d", 0, 0.5, 0], ["F", "16l", 0.1762, 0.6762, 0.1363]]}}, "values": {"formation_energy_eV_per_atom": -2.821, "energy_above_hull_meV_per_atom": 8, "cohesive_energy_eV_per_atom": 4.44, "band_gap_eV": 1.48, "gap_is_direct": true, "least_direct_gap_eV": 1.48, "density_g_per_cm3": 4.59, "volume_Å3_per_atom": 13.41, "magnetic_order": "none", "dimensions_of_bonding": 3, "is_polar": false, "nearest_neighbours_Å": {"Pd–F": 1.99, "Ca–F": 2.36}, "neighbours": {"Ca": "8 F at 2.36 Å", "Pd": "4 F at 1.99 Å [PdF₄ square]", "F": "1 Pd at 1.99 Å and 2 Ca at 2.36 Å"}, "shortest_distances_of_other_pairs_Å": {"Ca–Pd": 3.82, "Ca–Ca": 3.91, "Pd–Pd": 3.91}, "lowest_mixture_of_other_formulas": [{"formula": "CaF2", "space_group": "Fm-3m", "share_of_atoms": 0.5, "formation_energy_eV_per_atom": -4.245, "structure_is_from": "the Materials Project"}, {"formula": "PdF2", "space_group": "Pa-3", "share_of_atoms": 0.5, "formation_energy_eV_per_atom": -1.412, "structure_is_from": "the Materials Project"}], "energy_above_that_mixture_meV_per_atom": 8}, "measured": ["Measured: density 4.59 g/cm³ (KBrF4 type, pycnometry)."], "notes_on_the_results": {"notes": ["Through its 8 F, Ca shares edges with 4 Ca, and corners with 8 Pd. Through its 4 F, Pd shares corners with 8 Ca.", "The PdF₂ in the mixture lies 2 meV per atom below its usual form, which is in space group P4_2/mnm (COD 2310524).", "Learned potentials relaxed some other structures of this formula and put them higher, and DFT didn't calculate them, so one may still be lower. The nearest is in space group P2_1/c, and is estimated to lie about 35 meV per atom higher.", "The relaxed crystal is itself among the listed phases, one from the Materials Project, and the Materials Project or the COD lists a sample in its space group.", "No moments survive from a start with parallel spins.", "The band gap is direct, at the zone-boundary point k = (0.5, 0.5, 0). Here k is in the reciprocal axes of the conventional cell."]}, "run_times": {"relaxation_and_ground_state": ["r²SCAN single point, 2 runs (12 atoms): 11 s (75 k-points, spin-polarised) and 11 s (245 k-points) on 4 vCPUs (AMD EPYC).", "r²SCAN relaxation (12 atoms, 75 k-points, 5 steps): 10 s on 4 vCPUs (AMD EPYC).", "r²SCAN single point with band energies, 3 runs (12 atoms, 75 k-points): from 9 s (bands at 24 k-points) to 14 s (bands at 62 k-points) on 4 vCPUs (AMD EPYC), summing to 33 s.", "Together these used 4.3 vCPU-minutes."]}}